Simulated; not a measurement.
{"formula": "Li3DyP2", "space_group": "P-3m1", "property": "relaxed structure and formation energy", "method": {"name": "r²SCAN", "program": "our DFT code", "known_error": "On compounds of trivalent lanthanides with 4f in the core in our tests, it missed measured volumes by 1.5% and five formation enthalpies by 0.1 eV per atom on average. Its competing phases and elements may have used any of our builds. Put on one zero, their energies agreed within 0.13 meV per atom in nine of ten, but about one magnetic run in fifty ended in another state."}, "notes": ["A learned potential took the relaxation's first steps, and DFT finished it. No distortion of lower symmetry was looked for, except any that an order of spins or orbitals brings, so the crystal may be unstable against one.", "The hull is built from a list of measured and predicted phases of these elements, in the same method. Most of those were relaxed by a learned potential and then loosely by DFT, which in a few left the potential's cell as it was.", "A label such as Li1 counts that element's sites, in the structure's order.", "Our list of phases has no other structure of this formula, so none was compared.", "Dy is calculated as trivalent, with its 4f electrons held in the core, so their moment and levels are left out. Its PAW file is pslibrary's, regenerated with an added f projector that was set by agreement with VASP.", "Holding 4f in the core leaves false steps in formation energy from one lanthanide to the next. The energy above the hull mostly cancels these steps. A frozen 4f shell overstates the lanthanides' contraction. In our r²SCAN tests against measured cells, insulators' volumes were typically 2% too large with Pr or Nd and 1 to 2% too small with Dy to Tm, against 0.5% too large with Y, La or Lu."], "caution": "Some of these results are doubtful; see the notes after them.", "structure": {"cell": {"a": 4.1, "c": 6.607}, "sites": [["Li", "1a", 0, 0, 0], ["Li", "2d", "1/3", "2/3", 0.1464], ["Dy", "1b", 0, 0, 0.5], ["P", "2d", "1/3", "2/3", 0.7518]], "relaxed_in": "r²SCAN", "before_relaxation": {"source": "a calculated one, made by putting other elements into a structure from the Materials Project or the Crystallography Open Database and relaxing it with the learned potential PET-OMat", "space_group": "P-3m1", "cell": {"a": 4.102, "c": 6.595}, "sites": [["Li", "1a", 0, 0, 0], ["Li", "2d", "1/3", "2/3", 0.1476], ["Dy", "1b", 0, 0, 0.5], ["P", "2d", "1/3", "2/3", 0.752]]}}, "values": {"formation_energy_eV_per_atom": -1.161, "energy_above_hull_meV_per_atom": 0, "band_gap_eV": 0.51, "gap_is_direct": false, "least_direct_gap_eV": 1.44, "density_g_per_cm3": 4.24, "volume_Å3_per_atom": 16.03, "magnetic_order_without_4f_moments": "none", "dimensions_of_bonding": 3, "is_polar": false, "nearest_neighbours_Å": {"Li–P": 2.46, "Li–Li": 2.56, "Dy–P": 2.89}, "neighbours": {"Li1": "6 Li at 2.56 Å, 6 P at 2.88 Å and 2 Dy at 3.30 Å", "Li2": "4 P (3 at 2.46 and 1 at 2.61 Å), 3 Li at 2.56 Å and 3 Dy at 3.33 Å [LiP₄ tetrahedron, angles 106 to 113°; 3 more Li at 3.06 Å]", "Dy": "6 P at 2.89 Å and 8 Li (2 at 3.30 and 6 at 3.33 Å) [DyP₆ octahedron]", "P": "7 Li (3 at 2.46, 1 at 2.61 and 3 at 2.88 Å) and 3 Dy at 2.89 Å"}, "lowest_mixture_of_other_formulas": [{"formula": "Li3P", "space_group": "P6_3/mmc", "share_of_atoms": 0.667, "formation_energy_eV_per_atom": -0.799, "structure_is_from": "the Materials Project"}, {"formula": "DyP", "space_group": "Fm-3m", "share_of_atoms": 0.333, "formation_energy_eV_per_atom": -1.877, "structure_is_from": "the Materials Project"}], "energy_above_that_mixture_meV_per_atom": -3}, "notes_on_the_results": {"notes": ["With a gap as narrow as this crystal's, r²SCAN can put the wrong valley lowest, as it does in Ge.", "Through its 6 P, Li1 shares faces with 6 Li and 2 Dy, edges with 6 Li, and corners with 6 Li (Li–P–Li 129°) and 12 Dy. Through its 4 P, Li2 shares faces with 3 Li, edges with 3 Li and 3 Dy, and corners with 9 Li (Li–P–Li 113 to 129°) and 6 Dy. Through its 6 P, Dy shares faces with 2 Li, edges with 6 Li and 6 Dy, and corners with 24 Li.", "The formation energy is relative to bcc Li, hcp Dy (taken without spin, though weak 5d moments would lower that metal by about 20 meV per atom in r²SCAN with 4f frozen) and black P (measured enthalpies usually start from red P or else from white P, which lies higher).", "The relaxed crystal is itself among the listed phases, one built by analogy with a form of Li₃LaP₂.", "No moments survive from a start with parallel spins.", "The band gap is indirect, from Γ to L. The least direct gap lies at L.", "At its size, the gap in r²SCAN is typically 20 to 40% too narrow, by our tests, and can be under half the real one."]}, "run_times": {"relaxation_and_ground_state": ["The learned potential PET-OMat, first guess at the structure, which DFT may not use (6 atoms): 8 s on 4 vCPUs (Intel Xeon).", "Our DFT code, r²SCAN single point, 3 runs (6 atoms): from 4 s (144 k-points, spin-polarised) to 10 s (450 k-points) on 4 vCPUs, summing to 19 s.", "Our DFT code, r²SCAN relaxation (6 atoms, 240 k-points, 6 steps): 12 s on 4 vCPUs (Intel Xeon Platinum 8488C).", "Our DFT code, r²SCAN single point with band energies, 2 runs (6 atoms, 288 k-points): 7 s (bands at 174 k-points) and 8 s (bands at 27 k-points) on 4 vCPUs.", "Together these used 3.6 vCPU-minutes."]}}